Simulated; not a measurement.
{"formula": "RbAlTi3O8", "space_group": "Cm", "property": "spin–orbit splittings at the band edges", "method": {"name": "r²SCAN with spin–orbit coupling", "program": "dft", "known_error": "In our tests on 11 semiconductors with no atom heavier than tellurium, r²SCAN's split-off energies were typically 5% under the measured ones (in Carrier and Wei, arXiv:cond-mat/0403409), while its gaps are usually too narrow, and its spin splittings have had only one test against measurement (Sakano et al., arXiv:1205.3005)."}, "notes": ["The bands, and so the gap, were made self-consistent with spin–orbit coupling, with no atom moved.", "Coordinates of k are in the reciprocal axes of the conventional cell.", "The remaining notes are on the crystal's structure and ground state.", "In a wide-gap oxide of Ti, V, Nb, Ta, Mo or W, the gap in r²SCAN is typically 0 to 15% below the measured edge of absorption, by our tests."], "values": {"r²SCAN_gap_without_the_coupling_eV": 3.04, "r²SCAN_gap_with_the_coupling_eV": 3.04, "valence_top_at": "near k = (0.67, 0, −0.38)", "conduction_bottom_at": "Γ", "valence_spin_splitting_meV": 1, "conduction_spin_splitting_meV": 0, "conduction_spin_splitting_coefficient_α_eV_Å": "under 0.05"}, "structure": {"cell": {"a": 14.151, "b": 2.962, "c": 10.015, "beta": 134.81}, "sites": [["Rb", "2a", 0, 0, 0], ["Al", "2a", 0.1464, 0, 0.8112], ["Ti", "2a", 0.3352, 0, 0.4891], ["Ti", "2a", 0.6585, 0, 0.5168], ["Ti", "2a", 0.8345, 0, 0.164], ["O", "2a", 0.0359, 0, 0.3675], ["O", "2a", 0.292, 0, 0.6401], ["O", "2a", 0.3276, 0, 0.2872], ["O", "2a", 0.3372, 0, 0.0386], ["O", "2a", 0.6506, 0, 0.9427], ["O", "2a", 0.6593, 0, 0.7024], ["O", "2a", 0.7058, 0, 0.3624], ["O", "2a", 0.9607, 0, 0.6266]], "relaxed_in": "r²SCAN", "starting_structure": "a calculated one from the Materials Project"}, "ground_state": {"method": "r²SCAN", "program": "dft", "energy_above_hull_meV_per_atom": 21, "magnetic_order": "none"}, "notes_on_the_results": {"notes": ["Without the coupling, neither edge is a threefold level that lies clear of the other bands, so no split-off energy is given.", "Spins at the valence edge: the band's two branches lie within 1 meV of each other. The edge lies 0.152 Å⁻¹ from the zone-boundary point k = (1, 0, −0.5), where time reversal makes them meet, and 28 meV higher than the band there. That is more than the splitting, so the edge has been moved by something else, and no linear coefficient describes it.", "Spins at the conduction edge: the band's two branches lie within 1 meV of each other. Near Γ they have no splitting that is linear in k, or one with a coefficient under 0.05 eV Å. The fit gives about 0.009, which is too small to be resolved here.", "The remaining notes are on the crystal's structure and ground state.", "The crystal's relaxation began in space group P1 with 13 atoms in the primitive cell, and ended within 0.03 Å of the higher symmetry of space group Cm."]}, "run_times": {"this_property": ["r²SCAN+SOC single point with band energies (13 atoms, 72 k-points, with a search for the band edges over many further k-points): 52 s on 16 vCPUs (Intel Xeon)."]}}